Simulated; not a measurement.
{"formula": "NaNiF3", "space_group": "Pnma", "property": "lattice thermal conductivity", "of": {"temperature_K": 300}, "method": {"name": "the phonons' Boltzmann equation with three-phonon, four-phonon and isotope scattering but none by spins, and wave-like tunnelling between branches, on forces from r²SCAN+U", "program": "The DFT code, phono3py 4.13 and FourPhonon 1.3, with our own scripts for the force constants", "known_error": "In our test of r²SCAN near 300 K on 44 crystals that are bonded in three dimensions, it lay typically 13% above single crystals' measured values and 50% above polycrystals', and one in ten was off by a factor of 2. None of those was a metal or a magnet, or held hydrogen."}, "notes": ["The conductivity is a mean over directions, for the perfect lattice as it is at 0 K, whether or not that survives to this temperature.", "The force constants were fitted to the forces in 70 randomly displaced supercells, with Born charges found by perturbation theory with PBEsol+U, on the crystal as relaxed in that, with a U of 6.2 eV on Ni.", "The forces are those of the antiferromagnetic state that was calculated, at 0 K. Heat that the spins carry is left out, and so is their scattering of phonons. That scattering would lower the lattice's part, above all where the spins are disordered. In our test at 300 K, MnF₂, MnO and MnTe, and NiO and Fe₂O₃ with a U, came out at 0.7 to 1.4 times their measured conductivities, but Cr₂O₃ at 3.4 times.", "The strongest bonds set the cubic forces' share, which says little of a loosely held atom.", "The carriers' medians are weighted by the heat that each mode carries, and that of the free path needn't be the product of the other two. These medians follow whichever modes still carry the heat, so more scattering can raise them.", "Branches are counted from the lowest at each wavevector.", "The phonons' mesh has 315 wavevectors, and a listed mode's share of the heat is that of all its equivalent wavevectors together. The modes nearest Γ also stand for the longer waves that the mesh misses, so their shares, and those of the lowest frequencies, depend on the mesh. The four-phonon rates are sampled at random, so the lifetime and share of a mode that is scattered mostly that way can be far off.", "Tunnelling between branches is in the conductivity, and is left out of the shares of the heat and of the medians.", "An element's sites are numbered in the order in which the structure lists them.", "The heat capacity and the diffusivity too are the vibrations' alone.", "Wavevectors q are in the reciprocal axes of the conventional cell.", "The remaining notes are on the crystal's structure and ground state.", "In our tests on five chlorides and bromides, the gap in r²SCAN with a U was up to 1.5 eV too narrow. We have tested no fluoride, whose gap may be several eV too narrow.", "r²SCAN+U can choose the wrong magnetic order, or give one to a crystal that really has none."], "values": {"conductivity_W_per_m_K": 3.6, "conductivity_by_axis_W_per_m_K": {"a": 3.5, "b": 3.7, "c": 3.5}, "isotopically_pure_conductivity_W_per_m_K": 3.6, "conductivity_in_100_nm_grains_W_per_m_K": 3.0, "conductivity_by_axis_within_one_100_nm_grain_W_per_m_K": {"a": 3.0, "b": 3.1, "c": 2.9}, "frequency_below_which_heat_is_carried_in_100_nm_grains_cm-1": {"50%": 78, "90%": 310}, "percent_of_heat_by_the_lowest_three_branches_in_100_nm_grains": 61, "lattice_thermal_diffusivity_mm2_per_s": 1.1, "isochoric_heat_capacity_MJ_per_m3_K": 3.18, "heat_carriers": {"median_free_path_nm": 13, "median_speed_km_per_s": 2.7, "median_lifetime_ps": 4.3, "percent_of_heat_capacity_that_carries_half_the_heat": 1.0}, "frequency_below_which_heat_is_carried_cm-1": {"50%": 67, "90%": 263}, "percent_of_heat_by_frequency_cm-1": {"0 to 50": 29, "50 to 100": 41, "100 to 150": 7, "150 to 200": 6, "200 to 250": 5, "250 to 300": 2, "300 to 350": 3, "350 to 400": 2, "over 400": 4}, "percent_of_heat_by_branch": {"1": 28, "2": 21, "3": 19, "4": 4, "5": 2, "6": 0, "7 to 60": 26}, "modes_that_carry_the_most_heat": [{"branch": 1, "at": "q = (0, 0, 1/9)", "equivalent_wavevectors": 2, "frequency_cm-1": 19, "speed_km_per_s": 2.7, "lifetime_ps": 76, "percent_of_heat": 3.2}, {"branch": 1, "at": "q = (0, 1/5, 0)", "equivalent_wavevectors": 2, "frequency_cm-1": 25, "speed_km_per_s": 2.8, "lifetime_ps": 48, "percent_of_heat": 3.0}, {"branch": 3, "at": "q = (1/7, 0, 0)", "equivalent_wavevectors": 2, "frequency_cm-1": 52, "speed_km_per_s": 6.0, "lifetime_ps": 8.4, "percent_of_heat": 2.3}, {"branch": 3, "at": "q = (0, 1/5, 0)", "equivalent_wavevectors": 2, "frequency_cm-1": 51, "speed_km_per_s": 5.7, "lifetime_ps": 9.0, "percent_of_heat": 2.3}, {"branch": 1, "at": "q = (0, 1/5, 1/9)", "equivalent_wavevectors": 4, "frequency_cm-1": 36, "speed_km_per_s": 3.1, "lifetime_ps": 19, "percent_of_heat": 2.3}, {"branch": 3, "at": "q = (0, 0, 1/9)", "equivalent_wavevectors": 2, "frequency_cm-1": 37, "speed_km_per_s": 5.3, "lifetime_ps": 14, "percent_of_heat": 2.3}, {"branch": 3, "at": "q = (0, 1/5, 1/9)", "equivalent_wavevectors": 4, "frequency_cm-1": 60, "speed_km_per_s": 5.2, "lifetime_ps": 6.6, "percent_of_heat": 2.2}, {"branch": 3, "at": "q = (1/7, 0, 1/9)", "equivalent_wavevectors": 4, "frequency_cm-1": 67, "speed_km_per_s": 5.8, "lifetime_ps": 4.7, "percent_of_heat": 2.0}], "heat_capacity_weighted_anharmonic_linewidth_percent_of_frequency": 3.4, "that_linewidth_without_four_phonon_scattering_percent": 2.2, "cubic_forces_at_classical_thermal_displacements_percent_of_harmonic": 24, "four_phonon_percent_of_heat_carrying_phonons_scattering": 19, "tunnelling_percent_of_conductivity": 18}, "structure": {"cell": {"a": 5.539, "b": 7.652, "c": 5.325}, "sites": [["Na", "4c", 0.0622, 0.25, 0.4819], ["Ni", "4a", 0, 0, 0], ["F", "4c", 0.4633, 0.25, 0.6073], ["F", "8d", 0.1997, 0.5557, 0.6954]], "relaxed_in": "r²SCAN+U (U = 2.4 eV on Ni)", "starting_structure": "a measured one from the Crystallography Open Database"}, "ground_state": {"method": "r²SCAN+U", "program": "dft", "energy_above_hull_meV_per_atom": 0, "magnetic_order": "antiferromagnetic"}, "notes_on_the_results": {"notes": ["The conductivity would be 24% higher without four-phonon scattering, and unchanged in the relaxation-time approximation.", "Our own correction for the longest sound waves, which phono3py's mesh samples poorly, gives 12% of the conductivity.", "The grains' walls are taken to scatter every phonon. The conductivity in grains includes 0.64 W/(m K) of tunnelling, which was calculated again with the walls' scattering added to the modes' widths. The values by axis within one grain include tunnelling.", "Tunnelling isn't calculated again for the mean values without four-phonon scattering and with one isotope of each element, but is held at 0.64 W/(m K).", "By the fitted force constants, the lowest optical mode at Γ is 87 cm⁻¹, with 44% of its kinetic energy on F (42% on F2), 36% on Ni and 20% on Na; and the lowest mode of the waves that double the cell, at q = (0, 1/2, 0), is 59 cm⁻¹, moving the atoms mostly along c, with 42% of its kinetic energy on F (31% on F2 and 11% on F1), 41% on Ni and 17% on Na. A mode can be low because its atoms are heavy, so these shares needn't show which atom is held most loosely.", "A separate calculation of its harmonic spectrum, by frozen waves, found no imaginary mode at its own wavevectors."]}, "run_times": {"this_property": ["Drawing of randomly displaced supercells: 2 s on 4 vCPUs (Intel Xeon).", "r²SCAN+U single point, 74 runs (spin-polarised): from 12 s (60 atoms, 6 k-points) to 51 s (100 atoms, 2×2×2 k-mesh) on 16 vCPUs (AMD EPYC), summing to 31 min.", "PBEsol+U single point (20 atoms, 36 k-points, spin-polarised): 13 s on 4 vCPUs (AMD EPYC).", "PBEsol+U single point (20 atoms, 180 k-points, spin-polarised): 15 s on 16 vCPUs (AMD EPYC).", "PBEsol+U relaxation (20 atoms, 36 k-points, spin-polarised, 5 steps): 12 s on 16 vCPUs (AMD EPYC).", "PBEsol+U single point with band energies, 3 runs (20 atoms, 180 k-points, spin-polarised): from 14 s (bands at 9 k-points) to 22 s (bands at 100 k-points) on 16 vCPUs (AMD EPYC), summing to 52 s.", "PBEsol+U DFPT permittivity and Born charges with their ground state (20 atoms, 36 k-points, further k-points of its own for the field's response, spin-polarised): 29 s on 16 vCPUs (AMD EPYC).", "phono3py and FourPhonon, phonon Boltzmann transport with three-phonon scattering and randomly sampled four-phonon processes, after a fit of force constants to given forces (20 atoms, 315 three-phonon q-points): 5.2 min on 16 vCPUs (Intel Xeon).", "Together these used 10 vCPU-hours."]}}